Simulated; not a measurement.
{"formula": "In2Ir2O7", "space_group": "Fd-3m", "property": "phonon-limited electrical resistivity", "method": {"name": "An attempt at harmonic phonons and their coupling to each spin's electrons by linear response in PBEsol, without spin–orbit coupling, and then at the Boltzmann equation with the spins held as they came out, whose result our own script scales to the converged plasma energies", "program": "dft"}, "notes": ["Magnons and disorder of the spins are left out. They add to the resistivity and mix the two spins' currents, the more so the nearer the ordering temperature is, which isn't calculated here. Spin–orbit coupling, which mixes the spins, is left out too, and may matter with Ir.", "These numbers are for spins that are held in order, which can itself make directions differ. If the real crystal orders only below 300 K, or not at all, then at 300 K its current isn't polarised, and any disordered moments may scatter more than the phonons do.", "It's in PBEsol since we don't run r²SCAN's linear response on magnets.", "The remaining notes are on the crystal's structure and ground state.", "Without a U, r²SCAN can turn an insulating oxide or halide with moments into a metal.", "The magnetic orders were compared without spin–orbit coupling, which is strong on Ir, and can change which is lowest.", "r²SCAN can give a metal moments that are too large, or that the real one lacks, and can choose the wrong order."], "caution": "Some of these results are doubtful; see the notes after them.", "values": {"resistivity_300K_microohm_cm": null}, "structure": {"origin_choice": 2, "cell": {"a": 10.007}, "sites": [["In", "16c", 0, 0, 0], ["Ir", "16d", 0.5, 0.5, 0.5], ["O", "8a", 0.125, 0.125, 0.125], ["O", "48f", 0.4117, 0.125, 0.125]], "relaxed_in": "r²SCAN", "starting_structure": "a calculated one from the Alexandria database"}, "ground_state": {"method": "r²SCAN", "program": "dft", "energy_above_hull_meV_per_atom": 42, "magnetic_order": "ferromagnetic"}, "notes_on_the_results": {"notes": ["No value is given. Its moments change by 40% with the smearing and k-points of the linear response, so they are too fragile for it.", "Its Fermi surface has features that are too fine for the mesh. Its electrons' mean free path would be only a few atomic spacings, where the Boltzmann equation fails. The run's numbers follow all the same. They may be far off.", "The DFT code relaxed the crystal again in PBEsol, starting from the ground state's magnetic order, where its volume is 0.2% smaller. The moments within its atoms' spheres are 5% below the ground state's, and its net moment is 1.94 μB per formula unit, against the ground state's 2.00. Linear response gave its harmonic phonons and their coupling to each spin's electrons, on a mesh that stands for a supercell 14 Å wide.", "With the spins held as they came out, the Boltzmann equation gives a perfect crystal 732 μΩ cm from phonons at 300 K. The mean free path, weighted by the current, is 0.382 nm. That is so short that a real crystal's resistivity would begin to saturate.", "Carriers, in PBEsol: those of the majority spin have a plasma energy of 1.09 eV and 0.80 states per eV per atom, with λ = 4.19 and λ_tr = 3.79. Those of the minority have a plasma energy of 1.47 eV and 0.56 states per eV per atom, with λ = 2.38 and λ_tr = 2.35. λ_tr counts each collision by how much it turns the current.", "By Ziman's formula, each spin's conductivity goes as its plasma energy squared over λ_tr. If only phonons scatter, and no collision flips a spin, the current's spin polarisation is then −48%.", "By Drude's formula, the resistivity is scaled from the plasma energies on the Fermi surface's mesh to the converged ones. On half as many points along each axis of that mesh, it differs by 10%. For a spin that carries much of the current, the density of states on the mesh for the Fermi surface is 22% above the converged one, so λ is probably about as much too high. The phonons' own mesh wasn't refined.", "The remaining notes are on the crystal's structure and ground state.", "The Ir ions lie on a symmetry axis and, by a rough count from the net moment, may have their d level partly filled. Uniform strains that split it led to no clearly lower state, but no run started from a Jahn–Teller distortion that alternates from ion to ion. So r²SCAN could have missed a gap that needs such a distortion, or an order of the orbitals or charges."], "on_the_method": {"known_error": "It leaves out magnons and disorder of the spins, and in our tests it gave 0.24 to 0.79 times the measured resistivities of seven magnets that are ordered at 300 K, and Fe's current a polarisation of 21%, against 77% measured in a film (arXiv:2412.20531). Those runs had passed the checks that this one failed."}}, "run_times": {"this_property": ["PBEsol single point (22 atoms, 4×4×4 k-mesh, spin-polarised): 9 s on 4 vCPUs (Intel Xeon 6975P-C).", "PBEsol relaxation (22 atoms, 6×6×6 k-mesh, spin-polarised, 4 steps): 11 s on 16 vCPUs (Intel Xeon).", "PBEsol single point (22 atoms, 7×7×7 k-mesh, spin-polarised): 22 s on 4 vCPUs (Intel Xeon).", "PBEsol DFPT electron–phonon coupling with its ground state and Boltzmann resistivity (22 atoms, 4×4×4 k-mesh, 2×2×2 q-mesh, 12×12×12 fine k- and q-mesh, spin-polarised): 28 min on 60 vCPUs (Intel Xeon).", "Together these used 28 vCPU-hours."]}}